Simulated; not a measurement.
{"material": "amorphous La₆₁Si₂₂Al₁₁Zr₆ oxide", "nominal_atomic_percent": {"Al": 4.17, "La": 23.11, "O": 62.12, "Si": 8.33, "Zr": 2.27}, "how_its_cells_were_made": "The learned potential PET-MAD-S 1.6 cooled 6 melts of about 100 atoms (starting temperature 3400 to 4400 K) at 75 to 97 K/ps, with its pressure corrected to DFT's, to 45% of their starting temperature, and then to 300 K in a few ps. VASP, in r²SCAN+rVV10 without spin, then relaxed each glass's atoms and volume at 0 K. Springs kept the hot anions from pairing. So fast a quench leaves more disorder than a real glass has, and the composition may really crystallise or unmix.", "cell": "Number 1 of 6. One cell's values scatter about the glass's.", "atoms_in_the_cell": {"Al": 4, "La": 24, "O": 64, "Si": 9, "Zr": 2}, "structure": {"method": "A learned potential's quench, last relaxed in r²SCAN+rVV10 by our DFT code.", "cubic_cell_side_angstrom": 11.483, "positions_angstrom": {"Al": [[7.15, 3.85, 4.16], [7.23, 10.47, 0.87], [0.39, 2.36, 9.96], [8.24, 4.13, 1.32]], "La": [[3.56, 2.02, 8.69], [4.71, 9.85, 6.37], [10.85, 5.14, 4.1], [5.71, 5.8, 6.9], [5.58, 1.83, 1.37], [2.51, 6.93, 7.97], [7.67, 11.25, 4.31], [10.95, 8.83, 9.91], [5.4, 8.02, 10.33], [10.75, 10.14, 2.45], [4.92, 5.41, 2.49], [7.96, 9.29, 7.67], [7.15, 2.02, 6.92], [1.82, 2.81, 1.66], [0.11, 1.31, 5.59], [9.39, 5.83, 7.28], [2.0, 7.43, 1.05], [3.64, 3.29, 5.09], [9.26, 1.26, 11.42], [6.81, 3.68, 9.75], [8.03, 7.46, 4.21], [2.31, 10.92, 11.37], [11.34, 8.75, 5.68], [5.0, 9.07, 2.6]], "O": [[6.47, 8.98, 0.58], [6.97, 0.18, 11.06], [7.55, 2.79, 0.25], [0.67, 5.66, 7.25], [7.52, 4.42, 7.7], [0.54, 9.37, 0.58], [2.32, 4.76, 9.3], [10.18, 8.32, 7.77], [4.88, 3.15, 7.11], [4.72, 7.91, 7.77], [10.27, 7.76, 2.67], [11.26, 3.35, 11.27], [2.4, 1.33, 4.56], [2.67, 0.32, 2.12], [3.67, 10.45, 4.24], [5.65, 4.65, 4.72], [10.08, 6.83, 5.38], [1.24, 7.11, 10.12], [2.06, 4.85, 0.43], [5.88, 1.33, 8.89], [3.11, 11.38, 7.66], [7.9, 5.27, 11.27], [2.17, 9.02, 6.89], [9.31, 2.79, 1.99], [9.93, 0.87, 3.8], [9.23, 10.7, 9.13], [3.36, 7.2, 3.23], [10.97, 0.99, 9.43], [9.19, 5.5, 2.06], [1.46, 9.97, 9.26], [6.77, 11.19, 6.5], [6.98, 2.13, 4.6], [8.58, 1.85, 9.11], [8.52, 4.77, 4.72], [6.35, 11.21, 2.24], [8.91, 10.75, 1.2], [9.54, 0.85, 6.92], [1.0, 10.7, 4.0], [4.72, 3.19, 10.93], [0.07, 3.64, 8.77], [6.84, 3.97, 2.4], [3.34, 6.11, 5.76], [4.27, 6.43, 0.36], [4.0, 3.03, 2.47], [11.38, 6.15, 0.83], [4.42, 0.24, 10.66], [6.31, 9.26, 4.6], [1.07, 7.06, 4.48], [3.52, 9.04, 0.46], [11.21, 1.03, 1.52], [9.35, 9.59, 4.63], [6.01, 10.1, 9.11], [1.85, 3.04, 6.89], [5.1, 5.57, 9.31], [0.1, 2.86, 3.38], [10.03, 6.0, 9.79], [6.27, 7.12, 2.78], [10.92, 3.7, 6.17], [1.95, 1.82, 10.52], [9.24, 7.54, 0.22], [2.27, 4.85, 3.73], [7.53, 7.22, 6.55], [0.5, 10.98, 6.98], [7.75, 7.37, 9.52]], "Si": [[1.81, 10.4, 7.72], [9.62, 0.7, 8.53], [10.46, 1.91, 2.68], [2.51, 6.36, 4.37], [2.47, 11.4, 3.72], [10.02, 6.75, 1.45], [0.62, 4.04, 7.26], [8.65, 6.52, 10.54], [5.84, 0.03, 9.88]], "Zr": [[0.48, 5.17, 10.45], [3.75, 4.88, 10.67]]}}, "density": {"method": "The volume that VASP's r²SCAN+rVV10 gave after the learned potential's quench.", "known_error": "It was 4% from the measured density (root mean square) in 45 oxide glasses and dense films.", "g_per_cm3": 5.37}, "thermal_conductivity": {"method": "Calculated by the harmonic theory of Allen and Feldman, in r²SCAN+rVV10 without spin, by our plane-wave PAW DFT code. That relaxed the cell's atoms again at its volume, to 0.003 eV/Å, and found its force constants by perturbation theory, at 500 eV and Γ. They were interpolated to 4×4×4 wavevectors, with the long-ranged forces of the Born charges. A mode's diffusivity sums its couplings to the others by the heat flux, and we gave that sum's delta function a Gaussian's standard deviation of 0.95 meV, which is four spacings of the lower half of the modes. The modes have Bose–Einstein statistics, and the structure is frozen at every temperature. Anharmonicity, the long free paths of sound waves, any electrons' heat and a film's interfaces are left out.", "known_error": "It usually reads low, and it failed its check on films. For about 55 bulk oxide glasses at room temperature, it gave a median 0.8 of the measured value, and 0.65 to 1.1 for eight in ten. About a quarter of those were measured as diffusivities, which we multiplied by our own heat capacities. For 19 oxide and nitride films the median was 0.8 too, but that range was 0.5 to 1.6, and it predicted the changes between one laboratory's films no better than assuming none. In–Zn and In–Ga–Zn oxides read 0.45 to 0.75, and no oxide of Hf or Zr could be checked. Other temperatures are nearly unchecked, and the cold values can be much lower still, as Si₃N₄'s was at 100 K.", "at_300_k_w_per_m_k": 0.707, "along_x_y_and_z_at_300_k_w_per_m_k": [0.71, 0.701, 0.711], "by_temperature_w_per_m_k": {"100 K": 0.404, "150 K": 0.531, "200 K": 0.614, "250 K": 0.67, "300 K": 0.707, "400 K": 0.753, "500 K": 0.779, "600 K": 0.794}}, "dielectric_response": {"method": "Perturbation theory in r²SCAN+rVV10 by our DFT code, on a shifted 2×2×2 mesh, with the ions' part from the harmonic modes at Γ. One soft mode can dominate that part in a cell.", "known_error": "These weren't themselves checked against measurements. In 356 oxide cells both constants were a median 2% above those of a method in VASP, whose static constant erred by about 25% against measured oxides. That one was 1.6 to 1.8 times too high for five of nine films with much La or Zr, and only 0.4 to 0.6 of the four highest measured constants, those of Nb₂O₅, SrTa₂O₆, LaLuO₃ and a bismuth borate.", "electronic_dielectric_constant": 3.74, "static_dielectric_constant": 21.2, "mean_born_charges_e": {"Al": 2.74, "La": 4.07, "O": -2.29, "Si": 3.21, "Zr": 4.49}}, "run_times": ["r²SCAN+rVV10 relaxation, perturbation theory with a field and Allen–Feldman sums in our DFT code (103 atoms): 616 s on 16 vCPUs (AMD EPYC)."]}